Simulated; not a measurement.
{"formula": "SrMg2Zn9", "space_group": "R-3m", "property": "optical response and colour of a metal", "method": {"name": "r²SCAN", "program": "dft", "known_error": "In our tests on 21 metals, its reflectance near 633 nm missed the measured one by 4 percentage points in the median, but by 19 to 28 in copper, TiN and AuAl₂, and in an earlier test by 38 in VN."}, "notes": ["The spectrum is that of independent particles, without local fields or spin–orbit coupling. The free electrons' damping isn't calculated, but taken as 0.1 eV. The transitions between bands are smeared by 0.1 eV, and their lifetimes, which would smooth peaks and dips, are left out.", "A reflectance is a flat surface's at normal incidence, and the colour is that of its mirror reflection in daylight. They and ε are means over polarisations. The film is free-standing and has that mean ε, and the sunlight is AM1.5G. The sphere is far smaller than the wavelength, and a value for a range is a mean over photon energy. The dip is the lowest clear local minimum from 390 to 750 nm, and its place is only rough.", "The lowest plasmon is taken as the first energy at which ε₁ rises through zero with an ε₂ under 2, or under 5 if that zero is sharp. The strongest peak of energy loss can lie far higher. Over 8 eV ε₁ often grazes zero, so the plasmon can be many eV wide, and another zero could have counted. Its energy hasn't been tested against measurement."], "values": {"unscreened_plasma_energy_of_free_electrons_eV": 4.98, "least_unscreened_plasma_energy_over_polarisations_eV": 4.83, "polarisation_of_plasmon_and_onset": "none, as they are those of the mean ε", "lowest_plasmon_eV": 11.66, "interband_onset_eV": null, "reflectance_percent": {"450 nm": 75, "550 nm": 73, "633 nm": 70, "650 nm": 69}, "permittivity_at_633_nm": {"ε1": -13, "ε2": 38}, "dip_in_reflectance": {"wavelength_nm": 690, "reflectance_percent": 68}, "interband_ε2": {"0.5 eV": 107, "0.75 eV": 73, "1 eV": 59, "1.25 eV": 44, "1.5 eV": 37, "2 eV": 37, "3 eV": 12, "5 eV": 2.6}, "plasmonic_quality_−ε1/ε2_at_633_nm": 0.35, "colour_CIELAB": {"L*": 88, "a*": -1, "b*": -2, "C*": 2}, "sunlight_absorbed_by_an_opaque_piece_percent": 27, "daylight_through_a_10_nm_film_percent": 11, "width_of_hyperbolic_range_eV": 0.0, "absorption_of_a_small_sphere_in_water_um2_per_um3": {"400 to 700 nm": 8.7, "700 to 1350 nm": 3.1}, "mean_interband_ε2_from_800_to_2500_nm": 60}, "structure": {"cell": {"a": 5.303, "c": 25.165}, "sites": [["Sr", "3a", 0, 0, 0], ["Mg", "6c", 0, 0, 0.143], ["Zn", "3b", 0, 0, 0.5], ["Zn", "6c", 0, 0, 0.3337], ["Zn", "18h", 0.1641, 0.8359, 0.2476]], "relaxed_in": "r²SCAN", "starting_structure": "a calculated one from the Alexandria database"}, "ground_state": {"method": "r²SCAN", "program": "dft", "energy_above_hull_meV_per_atom": 15, "magnetic_order": "none"}, "notes_on_the_results": {"notes": ["The free electrons' plasma energy is 4.98 eV (5.0 across c and 4.8 along c). With the transitions between bands, the lowest plasmon lies at 11.66 eV, where the mean ε₁ rises through zero and ε₂, with the free electrons' part, is 0.64.", "The mean ε₂ of the transitions between bands is already over 1 at 0.3 eV, the lowest energy that is looked at, so no onset is given. A clear window, in which it stays under 1 just above the plasmon, is looked for only where the plasmon lies under 5 eV.", "At 633 nm, depending on the polarisation, it reflects 69% across c and 72% along c, a contrast of 2 points by the unrounded values.", "The absorption of a small sphere of it in water has no strong, clear peak between 0.5 and 5 eV, but rises to 128 μm² per μm³ by 5 eV. The sphere's plasmon needs ε₁ near −3.5 and a small ε₂.", "From 1.63 eV to 1.84 eV, ε₁ is negative for one polarisation and positive for another. But to count as hyperbolic it has to be larger in size than ε₂ in both, and no such range is 0.05 eV wide. Within that stretch it comes nearest at 1.76 eV, where ε is −14 + 30i across c and 3.7 + 44i along c."]}, "run_times": {"this_property": ["r²SCAN single point with independent-particle optics (12 atoms, 320 k-points, 137 bands, k·p interpolation between the k-points): 1.7 min on 4 vCPUs (AMD EPYC)."]}}